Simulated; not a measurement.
{"material": "amorphous SiO₂/largely crystalline HfO₂ with an oxide layer of 75% Ta and 25% Sc", "family": "dipole layers between amorphous silica and largely crystalline hafnia", "design": {"dopant": "Sc", "codopant": "Ta", "share": 75}, "added_cations_1e14_per_cm2": {"Sc": 1.81, "Ta": 5.44}, "method": "Learned potentials made this structure. NEP89 quenched the two films, and PET-MAD relaxed them, and then, with every mass set to 25 u, melted the middle of the stack at 5000 K, held it at 3200 K for 4.5 ps, cooled it to 1400 K in 9 ps and then to 100 K, and relaxed it. r²SCAN at 500 eV (PAW, Γ point, dipole correction) then relaxed it for up to 12 steps, towards 0.12 eV/Å. Atoms tagged 0 stayed where the potentials put them, and those tagged 2 moved as one body. The undoped stacks' and crystalline oxides' values were calculated beforehand in the DFT code, with the same PAW files. A threshold shift is the vacuum step of a blank, which is the same stack with a layer of HfO₂, less this stack's.", "check_against_measurements": "This method missed its check: for six elements, differences between mean shifts were 0.32 V off, where 0.25 was allowed and predicting no change gives 0.44. That supports a large change's direction, and not its size. The other quantities are unchecked. Measured with Sc alone, in other stacks: −0.05 V for a whole film of its oxide, with fixed charge taken out (Adachi et al., ECS Transactions 11(4), 157, 2007).", "limits": "There is no silicon channel, gate metal or fixed charge, and the layer was put at the interface by hand. The potentials have no explicit long-range electrostatics. PET-MAD's energies favour large dipoles more than r²SCAN's do, so it probably exaggerates differences between layers. The slab's free faces can set its gap. The melt's height is fixed by an assumed volume for each oxide, which the added thickness mostly repeats.", "note": "This is one small glass. Its step scatters from glass to glass by 0.6 to 1.2 V, depending on the layer, so only the mean of many is a prediction. A state's shares are as the DFT code divides it among the atoms, and another division would give other shares.", "zero_of_the_shifts": "The blank only adds HfO₂ to HfO₂, which should shift nothing, yet its vacuum step lies 0.26 ± 0.05 V from that of the stack with no layer, for an unknown cause. So the zero of these shifts is unsure by about that much, and those from the blank were mostly more negative than the measured ones. This layer's mean shift is negative from the blank and positive from the stack with no layer, so the calculation doesn't show which way it moves a threshold.", "threshold_shift_of_all_cells_V": {"mean": -0.075, "standard_error": 0.071, "cells": 124, "mean_from_the_stack_with_no_layer": 0.193}, "r2SCAN": {"vacuum_step_hafnia_less_silica_eV": -1.395, "slab_gap_eV": 3.707, "highest_filled_state_shares": {"O": 0.93, "Si": 0.01, "Hf": 0.01, "Ta": 0.0, "Sc": 0.05}, "lowest_empty_state_shares": {"O": 0.34, "Si": 0.0, "Hf": 0.06, "Ta": 0.59, "Sc": 0.0}, "threshold_shift_V": -0.028, "largest_force_left_eV_per_angstrom": 0.063, "dopants": {"Sc": {"effective_coordination_number": 3.58, "oxygen_bond_angstrom": 1.972, "share_of_its_oxygens_on_Si": 0.29, "share_of_its_oxygens_on_Hf": 0.43}, "Ta": {"effective_coordination_number": 4.9, "oxygen_bond_angstrom": 1.928, "share_of_its_oxygens_on_Si": 0.33, "share_of_its_oxygens_on_Hf": 0.52}}, "Si_O_Si_bridges": 42, "oxygens_on_one_Si": 12, "O_O_bonds": 0}, "structure_from_the_learned_potentials": {"cell_angstrom": [10.5, 10.5, 30.0], "elements": "O O Si O O O O O O Si Si O Si Si Si O O O Si O O O Si O O O Si Si O O Si O O O Si O Si O O Si O O O O O Si O Si O Si Si O O Si Si Si O O O O O Si O O O O Si Si O O O O Hf Hf O Hf O O Hf O Hf O O Hf Hf O Hf O Hf O O O O O O Hf O O O O O Hf O Hf O O Hf Hf O O Hf O O O O O O O O O Hf O O O O Hf O O Hf Hf Hf O O Hf O Hf Hf O O O O O Hf O O Ta Ta O O O O O Ta Sc O Ta O O O O O O O O Ta O Sc O Ta O", "tags": "10000100011111010100010000011110100100011101110110011100100100010010101011121212111122212122221111112211112121212221212212112212111122222222112211111111111111111111111111", "positions_angstrom": [[5.205, 4.481, 10.413], [2.27, 1.735, 8.656], [4.449, 5.534, 6.458], [8.019, 7.15, 5.465], [8.524, 3.012, 6.69], [0.058, 5.177, 10.746], [5.318, 6.712, 5.717], [0.569, 9.319, 8.906], [6.514, 10.289, 7.956], [3.024, 0.807, 9.743], [2.32, 8.13, 12.14], [5.841, 8.83, 10.064], [1.143, 1.813, 11.954], [2.885, 10.385, 15.881], [6.81, 8.898, 8.773], [0.074, 0.988, 12.826], [5.598, 1.404, 6.093], [8.339, 9.027, 9.387], [6.651, 0.181, 6.358], [6.735, 7.722, 7.663], [9.37, 0.597, 8.109], [4.182, 2.756, 12.006], [8.494, 4.187, 7.803], [1.124, 5.967, 8.581], [9.398, 8.479, 7.156], [2.342, 7.92, 7.434], [1.857, 1.486, 7.068], [9.875, 3.752, 10.428], [4.555, 1.218, 9.998], [1.754, 7.134, 10.971], [7.48, 3.106, 12.386], [7.057, 4.287, 8.503], [2.822, 6.137, 17.175], [2.818, 5.676, 6.364], [5.484, 4.293, 8.848], [2.2, 5.122, 14.764], [4.62, 2.615, 6.59], [8.17, 0.663, 5.921], [8.886, 5.684, 7.386], [5.318, 9.032, 11.617], [2.977, 1.115, 14.736], [6.241, 8.201, 12.61], [1.88, 10.378, 6.836], [3.751, 8.608, 11.602], [0.378, 2.56, 10.772], [1.448, 5.764, 10.176], [4.791, 5.529, 8.053], [3.921, 4.263, 11.381], [5.267, 0.094, 12.178], [1.972, 9.331, 8.069], [1.638, 6.504, 7.114], [8.636, 3.693, 11.458], [1.425, 9.734, 15.48], [3.305, 6.04, 13.978], [9.27, 1.555, 6.786], [6.573, 7.714, 6.043], [3.85, 5.246, 12.658], [0.367, 1.914, 6.509], [4.869, 4.063, 5.858], [6.654, 2.112, 11.436], [4.868, 2.918, 8.192], [9.285, 6.987, 6.504], [3.149, 9.836, 9.061], [6.53, 4.337, 12.9], [9.59, 3.572, 8.831], [6.321, 9.27, 5.571], [5.153, 1.527, 11.454], [9.541, 9.507, 8.412], [2.25, 0.909, 11.175], [3.066, 2.214, 6.271], [2.621, 4.636, 10.464], [0.346, 6.641, 6.113], [4.933, 3.88, 20.401], [10.164, 1.401, 19.374], [10.111, 0.213, 20.967], [3.173, 0.566, 22.997], [5.014, 5.392, 19.088], [8.423, 9.658, 22.518], [5.011, 9.422, 20.337], [6.672, 7.253, 24.532], [8.263, 5.435, 16.62], [1.035, 5.028, 18.658], [10.168, 8.206, 20.657], [6.798, 1.441, 18.928], [10.173, 5.814, 23.009], [3.169, 4.44, 24.482], [8.426, 3.149, 24.105], [3.285, 8.25, 20.557], [4.924, 8.401, 24.103], [6.62, 8.155, 20.616], [1.424, 6.93, 22.716], [4.922, 1.685, 22.712], [4.923, 6.932, 22.714], [3.171, 9.69, 24.465], [8.357, 5.308, 18.742], [8.409, 9.323, 20.432], [1.432, 7.649, 18.971], [4.001, 9.258, 15.853], [9.698, 0.835, 15.336], [10.152, 5.503, 20.81], [10.171, 7.252, 24.531], [3.173, 5.813, 23.009], [3.322, 0.26, 20.71], [3.018, 1.445, 19.054], [3.132, 2.981, 20.637], [6.676, 0.257, 20.823], [6.672, 5.816, 23.006], [3.289, 6.722, 19.166], [10.177, 2.0, 24.525], [7.228, 1.509, 16.861], [8.423, 8.404, 24.103], [2.967, 5.53, 20.761], [8.428, 4.408, 22.526], [1.427, 1.684, 22.706], [1.418, 9.656, 22.518], [6.722, 2.935, 20.534], [6.675, 9.696, 24.475], [10.228, 6.21, 16.79], [4.928, 9.657, 22.519], [10.178, 4.442, 24.483], [1.448, 9.21, 20.427], [3.173, 1.996, 24.532], [6.85, 5.519, 20.827], [8.385, 7.771, 18.993], [4.918, 4.406, 22.526], [4.922, 3.149, 24.107], [5.52, 10.304, 18.558], [6.673, 4.443, 24.477], [1.388, 4.005, 20.443], [8.444, 4.015, 20.401], [10.141, 6.73, 19.205], [4.89, 2.4, 18.907], [8.422, 6.933, 22.714], [10.175, 0.565, 22.999], [6.673, 2.003, 24.528], [1.423, 8.4, 24.103], [6.673, 0.567, 23.0], [3.175, 7.25, 24.535], [10.172, 9.694, 24.474], [8.424, 1.684, 22.712], [6.831, 4.029, 16.035], [6.933, 9.117, 15.631], [1.426, 3.149, 24.105], [1.423, 4.405, 22.523], [1.773, 3.292, 16.309], [2.718, 2.959, 14.688], [5.981, 4.865, 14.61], [3.036, 0.744, 17.224], [6.752, 6.679, 17.299], [1.756, 2.904, 13.043], [2.564, 7.358, 13.55], [1.255, 0.045, 19.02], [0.186, 10.025, 14.062], [7.464, 8.131, 14.137], [4.472, 3.557, 14.791], [8.432, 2.152, 15.624], [8.582, 2.626, 18.879], [1.336, 2.541, 18.948], [1.266, 9.232, 12.64], [9.346, 8.823, 13.954], [4.995, 7.846, 18.764], [7.895, 2.409, 13.798], [9.374, 3.687, 16.193], [10.169, 2.92, 20.82], [6.654, 6.692, 19.227], [7.518, 6.135, 14.795], [5.59, 8.939, 16.922], [8.537, 0.107, 18.924], [1.363, 5.154, 16.745], [4.677, 6.254, 14.838]]}, "structure_after_r2SCAN": {"cell_angstrom": [10.5, 10.5, 30.0], "elements": "O O Si O O O O O O Si Si O Si Si Si O O O Si O O O Si O O O Si Si O O Si O O O Si O Si O O Si O O O O O Si O Si O Si Si O O Si Si Si O O O O O Si O O O O Si Si O O O O Hf Hf O Hf O O Hf O Hf O O Hf Hf O Hf O Hf O O O O O O Hf O O O O O Hf O Hf O O Hf Hf O O Hf O O O O O O O O O Hf O O O O Hf O O Hf Hf Hf O O Hf O Hf Hf O O O O O Hf O O Ta Ta O O O O O Ta Sc O Ta O O O O O O O O Ta O Sc O Ta O", "tags": "10000100011111010100010000011110100100011101110110011100100100010010101011121212111122212122221111112211112121212221212212112212111122222222112211111111111111111111111111", "positions_angstrom": [[5.249, 4.384, 10.424], [2.27, 1.735, 8.656], [4.449, 5.534, 6.458], [8.019, 7.15, 5.465], [8.524, 3.012, 6.69], [0.142, 5.031, 10.766], [5.318, 6.712, 5.717], [0.569, 9.319, 8.906], [6.514, 10.289, 7.956], [3.036, 0.796, 9.719], [2.458, 7.887, 12.157], [5.847, 8.783, 10.048], [1.084, 1.611, 11.891], [3.124, 9.996, 15.597], [6.81, 8.898, 8.773], [0.065, 0.689, 12.713], [5.598, 1.404, 6.093], [8.338, 9.031, 9.386], [6.651, 0.181, 6.358], [6.735, 7.722, 7.663], [9.37, 0.597, 8.109], [4.204, 2.621, 12.037], [8.494, 4.187, 7.803], [1.124, 5.967, 8.581], [9.398, 8.479, 7.156], [2.342, 7.92, 7.434], [1.857, 1.486, 7.068], [9.888, 3.649, 10.424], [4.568, 1.202, 9.966], [1.886, 6.95, 10.956], [7.55, 2.882, 12.35], [7.057, 4.287, 8.503], [3.093, 5.446, 17.043], [2.818, 5.676, 6.364], [5.484, 4.293, 8.848], [2.341, 4.765, 14.659], [4.62, 2.615, 6.59], [8.17, 0.663, 5.921], [8.886, 5.684, 7.386], [5.417, 8.901, 11.628], [3.235, 0.728, 14.438], [6.451, 8.13, 12.555], [1.88, 10.378, 6.836], [3.917, 8.318, 11.683], [0.305, 2.381, 10.729], [1.506, 5.624, 10.143], [4.791, 5.529, 8.053], [3.95, 4.122, 11.346], [5.248, -0.034, 12.146], [1.972, 9.331, 8.069], [1.638, 6.504, 7.114], [8.64, 3.61, 11.441], [1.597, 9.458, 15.317], [3.41, 5.8, 13.974], [9.27, 1.555, 6.786], [6.573, 7.714, 6.043], [3.922, 5.103, 12.603], [0.367, 1.914, 6.509], [4.869, 4.063, 5.858], [6.69, 1.946, 11.37], [4.868, 2.918, 8.192], [9.285, 6.987, 6.504], [3.149, 9.836, 9.061], [6.565, 4.055, 12.929], [9.59, 3.572, 8.831], [6.321, 9.27, 5.571], [5.181, 1.397, 11.428], [9.541, 9.507, 8.412], [2.266, 0.806, 11.136], [3.066, 2.214, 6.271], [2.662, 4.458, 10.397], [0.346, 6.641, 6.113], [5.179, 3.051, 20.187], [10.411, 0.587, 19.118], [10.371, -0.634, 20.71], [3.417, -0.343, 22.78], [5.244, 4.593, 18.899], [8.667, 8.749, 22.301], [5.228, 8.598, 20.133], [6.916, 6.344, 24.314], [8.554, 4.98, 16.433], [1.286, 4.28, 18.474], [10.388, 7.392, 20.459], [7.017, 0.653, 18.679], [10.417, 4.905, 22.791], [3.413, 3.531, 24.265], [8.67, 2.24, 23.887], [3.515, 7.404, 20.422], [5.168, 7.492, 23.885], [6.848, 7.306, 20.403], [1.668, 6.021, 22.499], [5.166, 0.776, 22.494], [5.167, 6.023, 22.496], [3.415, 8.781, 24.248], [8.563, 4.559, 18.52], [8.632, 8.515, 20.193], [1.678, 6.865, 18.816], [4.181, 8.814, 15.53], [9.782, 0.461, 15.232], [10.379, 4.646, 20.598], [10.415, 6.343, 24.314], [3.417, 4.904, 22.791], [3.548, -0.594, 20.514], [3.26, 0.657, 18.864], [3.364, 2.134, 20.423], [6.91, -0.61, 20.606], [6.916, 4.907, 22.788], [3.518, 5.907, 19.036], [10.421, 1.091, 24.308], [7.318, 0.985, 16.651], [8.667, 7.495, 23.886], [3.223, 4.65, 20.578], [8.672, 3.499, 22.308], [1.671, 0.775, 22.489], [1.662, 8.747, 22.301], [6.989, 2.091, 20.291], [6.919, 8.787, 24.257], [10.494, 5.713, 16.723], [5.172, 8.748, 22.302], [10.422, 3.533, 24.265], [1.69, 8.41, 20.211], [3.417, 1.087, 24.314], [7.074, 4.656, 20.609], [8.607, 6.988, 18.75], [5.162, 3.497, 22.308], [5.166, 2.24, 23.889], [5.66, 9.535, 18.346], [6.917, 3.534, 24.259], [1.615, 3.166, 20.219], [8.694, 3.19, 20.152], [10.377, 5.953, 19.036], [5.132, 1.617, 18.719], [8.666, 6.024, 22.497], [10.419, -0.344, 22.781], [6.917, 1.094, 24.31], [1.667, 7.491, 23.885], [6.917, -0.342, 22.782], [3.419, 6.341, 24.317], [10.416, 8.785, 24.256], [8.668, 0.775, 22.494], [7.118, 3.543, 15.856], [7.127, 8.48, 15.653], [1.67, 2.24, 23.887], [1.667, 3.496, 22.306], [1.985, 2.735, 16.05], [2.941, 2.563, 14.445], [6.123, 4.577, 14.653], [3.312, 0.319, 16.944], [6.844, 5.916, 17.094], [1.724, 2.661, 12.979], [2.594, 7.096, 13.578], [1.556, -0.753, 18.773], [0.301, 9.733, 13.958], [7.685, 7.754, 14.026], [4.651, 3.276, 14.754], [8.529, 1.79, 15.511], [8.857, 1.847, 18.603], [1.57, 1.757, 18.708], [1.438, 9.05, 12.538], [9.555, 8.431, 13.868], [5.182, 7.062, 18.585], [8.062, 2.072, 13.658], [9.632, 3.255, 16.032], [10.4, 2.062, 20.585], [6.866, 5.879, 19.034], [7.761, 5.751, 14.663], [5.621, 8.169, 16.705], [8.747, -0.678, 18.694], [1.575, 4.566, 16.575], [4.798, 6.002, 14.828]]}, "run_times": ["melt and quench of 2 cells with the learned potential PET-MAD, 64 runs (170 atoms): 2,195 to 5,505 s each on 4 vCPUs (AMD EPYC, Intel Xeon).", "r²SCAN relaxation, 126 runs (170 atoms): 146 to 971 s each on 16 vCPUs (AMD EPYC, Intel Xeon).", "HSE06 single point, 4 runs (170 atoms): 446 to 531 s each on 16 vCPUs (AMD EPYC)."]}